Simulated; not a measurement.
{"formula": "TiVP2", "space_group": "P-3m1", "property": "relaxed structure and formation energy", "method": {"name": "r²SCAN", "program": "dft", "known_error": "On magnetic metals in our tests, it missed measured formation enthalpies by 0.08 eV per atom and volumes by 2% on average. Its competing phases and elements may have used any of our builds. Put on one zero, their energies agreed within 0.13 meV per atom in nine of ten, but about one magnetic run in fifty ended in another state."}, "notes": ["A learned potential took the relaxation's first steps, and DFT finished it. No distortion of lower symmetry was looked for, except any that an order of spins or orbitals brings, so the crystal may be unstable against one.", "The hull is built from a list of measured and predicted phases of these elements, in the same method. Most of those were relaxed by a learned potential and then loosely by DFT, which in a few left the potential's cell as it was.", "In our tests the cohesive energies of 22 transition metals missed by 0.4 eV per atom on average, and a compound carries its elements' errors in proportion.", "The states at the Fermi level are averaged over about 0.1 eV.", "The formation energy is relative to ω-Ti (lower in r²SCAN than its usual form), bcc V and black P (measured enthalpies usually start from red P or else from white P, which lies higher).", "Our list of phases has no other structure of this formula, so none was compared.", "r²SCAN can give a metal moments that are too large, or that the real one lacks, and can choose the wrong order."], "caution": "Some of these results are doubtful; see the notes after them.", "values": {"formation_energy_eV_per_atom": -1.071, "energy_above_hull_meV_per_atom": 46, "cohesive_energy_eV_per_atom": 5.1, "band_gap_eV": 0.0, "states_at_fermi_level_per_eV_per_atom": 0.55, "unenhanced_sommerfeld_coefficient_mJ_per_K2_per_mol_of_atoms": 1.29, "density_g_per_cm3": 4.41, "volume_Å3_per_atom": 15.12, "magnetic_order": "antiferromagnetic", "kind_of_order_is_decided_in_this_method": true, "net_moment_μB_per_formula_unit": 0.0, "dimensions_of_bonding": 3, "is_polar": false, "nearest_neighbours_Å": {"V–P": 2.46, "Ti–P": 2.49}, "neighbours": {"Ti": "6 P at 2.49 Å, 2 V at 3.00 Å and 6 Ti at 3.41 Å [TiP₆ octahedron, angles 86 to 94°]", "V": "6 P at 2.46 Å and 2 Ti at 3.00 Å [VP₆ octahedron]", "P": "3 V at 2.46 Å and 3 Ti at 2.49 Å"}, "shortest_distances_of_other_pairs_Å": {"V–V": 3.41}, "lowest_mixture_of_other_formulas": [{"formula": "TiP", "space_group": "P6_3/mmc", "share_of_atoms": 0.5, "formation_energy_eV_per_atom": -1.314, "structure_is_from": "the Materials Project"}, {"formula": "VP", "space_group": "P6_3/mmc", "share_of_atoms": 0.5, "formation_energy_eV_per_atom": -0.918, "structure_is_from": "the Materials Project"}], "energy_above_that_mixture_meV_per_atom": 46}, "structure": {"cell": {"a": 3.41, "c": 6.005}, "sites": [["Ti", "1a", 0, 0, 0], ["V", "1b", 0, 0, 0.5], ["P", "2d", "1/3", "2/3", 0.2548]], "relaxed_in": "r²SCAN", "before_relaxation": {"source": "a calculated one from the Alexandria database", "space_group": "P-3m1", "cell": {"a": 3.278, "c": 6.24}, "sites": [["Ti", "1a", 0, 0, 0], ["V", "1b", 0, 0, 0.5], ["P", "2d", "1/3", "2/3", 0.26]]}}, "notes_on_the_results": {"notes": ["Through its 6 P, Ti shares faces with 2 V, edges with 6 Ti, and corners with 12 V. Through its 6 P, V shares faces with 2 Ti, edges with 6 V, and corners with 12 Ti.", "In its magnetic order, a distortion strains the crystal by up to 0.2%, which is averaged out in the structure that is given."]}, "run_times": {"relaxation_and_ground_state": ["The learned potential PET-OMat, first guess at the structure, which DFT may not use (4 atoms): 11 s on 4 vCPUs (AMD EPYC).", "r²SCAN single point, 6 runs: from 6 s (4 atoms, 648 k-points, spin-polarised, light settings) to 15 s (8 atoms, 324 k-points, spin-polarised, light settings) on 4 vCPUs (AMD EPYC), summing to 49 s.", "r²SCAN single point, 7 runs (spin-polarised): from 6 s (8 atoms, 324 k-points, light settings) to 16 s (8 atoms, 800 k-points) on 16 vCPUs, summing to 68 s.", "r²SCAN relaxation, 3 runs (spin-polarised): from 6 s (4 atoms, 864 k-points, 6 steps) to 18 s (8 atoms, 405 k-points, 6 steps) on 16 vCPUs, summing to 42 s.", "r²SCAN single point with band energies (8 atoms, 800 k-points, bands at 483 k-points, spin-polarised): 29 s on 16 vCPUs (AMD EPYC).", "Together these used 41 vCPU-minutes."]}}